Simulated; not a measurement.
{"formula": "YCu3V4O12", "space_group": "C2/m", "property": "magnetic ground state among collinear orders", "method": {"name": "r²SCAN+U (U = 1 eV on V)", "program": "dft", "known_error": "On oxides and halides with a U in our tests, it told rightly whether a magnet has a net moment or is an antiferromagnet in 158 of 184, missed measured ordered moments by 0.3 μB on average, and gave an order to 10 of 11 that really have none. Its competing phases and elements may have used one too. Put on one zero, their energies agreed within 0.13 meV per atom in nine of ten, but about one magnetic run in fifty ended in another state."}, "notes": ["The moments are spins alone, and a site's is that within a sphere whose radius is about 0.4 of its atom's shortest bond.", "A label such as Cu3 counts that element's sites, in the structure's order.", "The polarisation is averaged over about 0.1 eV.", "The crystal's structure is within 0.1 Å of space group Im-3.", "r²SCAN binds monovalent Cu in oxides too weakly against divalent Cu and the metal, by about 0.1 eV for each Cu atom in our test against measurement. So it makes Cu₂O unstable against CuO and Cu, though the real one is stable.", "With a U, an order of the d orbitals can distort a crystal far more than it really does."], "caution": "Some of these results are doubtful; see the notes after them.", "structure": {"cell": {"a": 10.331, "b": 7.304, "c": 7.287, "beta": 134.69}, "sites": [["Y", "2a", 0, 0, 0], ["Cu", "2b", 0, 0.5, 0], ["Cu", "2c", 0, 0, 0.5], ["Cu", "2d", 0, 0.5, 0.5], ["V", "4e", 0.25, 0.25, 0], ["V", "4f", 0.25, 0.25, 0.5], ["O", "4i", 0.298, 0, 0.4789], ["O", "4i", 0.2995, 0, 0.1247], ["O", "8j", 0.0021, 0.1777, 0.2999], ["O", "8j", 0.178, 0.2964, 0.1725]], "relaxed_in": "r²SCAN+U (U = 1 eV on V)", "starting_structure": "a calculated one from the Materials Cloud three-dimensional crystals database, as copied in the data set Massive Atomic Diversity"}, "values": {"magnetic_order": "ferrimagnetic", "kind_of_order_is_decided_in_this_method": true, "net_moment_μB_per_formula_unit": 2.0, "magnetisation_T": 0.12, "site_moments_μB": {"Cu3": -0.57, "Cu1": -0.52, "Cu2": -0.56, "V1": 0.86, "V2": 1.0, "O3": -0.09, "O2": -0.09, "O1": -0.12, "O4": -0.1}, "spin_polarisation_at_fermi_level_percent": 100, "whole_band_gap_of_the_insulating_spin_eV": 1.49, "list_of_orders": [{"order": "the ground state's order (spins opposed in all of the Cu3–V2 pairs at 3.16 Å, all of the Cu1–V1 pairs at 3.16 Å, all of the Cu2–V2 pairs at 3.16 Å, all of the Cu2–V1 pairs at 3.17 Å, none of the V1–V2 pairs at 3.64 Å, none of the V1–V1 pairs at 3.65 Å and none of the V2–V2 pairs at 3.65 Å)", "energy_meV_per_magnetic_atom": 0}, {"order": "spins opposed in all of the Cu3–V2 pairs at 3.16 Å, none of the Cu1–V1 pairs at 3.16 Å, all of the Cu2–V2 pairs at 3.16 Å, all of the Cu2–V1 pairs at 3.17 Å, none of the V1–V2 pairs at 3.64 Å, none of the V1–V1 pairs at 3.65 Å and none of the V2–V2 pairs at 3.65 Å", "energy_meV_per_magnetic_atom": 19.8}, {"order": "spins opposed in none of the Cu3–V2 pairs at 3.16 Å, none of the Cu1–V1 pairs at 3.16 Å, all of the Cu2–V2 pairs at 3.16 Å, none of the Cu2–V1 pairs at 3.17 Å, all of the V1–V2 pairs at 3.64 Å, none of the V1–V1 pairs at 3.65 Å and none of the V2–V2 pairs at 3.65 Å", "energy_meV_per_magnetic_atom": 27}, {"order": "spins opposed in half of the Cu3–V2 pairs at 3.16 Å, half of the Cu1–V1 pairs at 3.16 Å, half of the Cu2–V2 pairs at 3.16 Å, half of the Cu2–V1 pairs at 3.17 Å, all of the V1–V2 pairs at 3.64 Å, all of the V1–V1 pairs at 3.65 Å and all of the V2–V2 pairs at 3.65 Å", "energy_meV_per_magnetic_atom": 70}]}, "ground_state": {"method": "r²SCAN+U", "program": "dft", "energy_above_hull_meV_per_atom": 41}, "notes_on_the_results": {"notes": ["By their coarse meshes of k-points, the list's energies can be several meV off.", "The crystal's relaxation began in space group Im-3 with 20 atoms in the primitive cell, and didn't keep that symmetry.", "Spins are opposed in all of the Cu1–V1 pairs at 3.16 Å and in all of the Cu2–V2 pairs at 3.16 Å. The pairs that O bridges at over 140° are V–O–V at 3.65 Å (140 to 143°) and 3.67 Å (142°), all parallel.", "This is the lowest state found from 48 collinear starts. The list's distances and energies, per Cu or V atom, are from rougher runs with fewer k-points, on the structure relaxed from parallel spins. Some spins of a parallel start turned over by themselves, so there is no relaxed parallel state to compare with. The list leaves out further states, from +29 up.", "The electrons with a U may settle in several states, and this is the lowest that a search found in this cell. The orbitals with a U have less symmetry than the starting structure, and the atoms were free to follow. A run that starts from free atoms' orbitals, with high parallel spins, ends instead in another metallic state. That lies 11 meV per atom above the lowest state that a search of the orbitals finds, with both on a starting guess that a learned potential had relaxed and DFT hadn't.", "It is a half-metal, with its gap in the minority spin.", "The crystal comes out as a metal with its U, which suits insulators: a U favours moments, and an order of charges or orbitals that would open a gap can be missed."]}}